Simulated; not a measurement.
{"formula": "MnC12N4H8Se2Cl2", "space_group": "P-1", "property": "band gap", "method": {"name": "HSE06, without phonons or spin–orbit coupling", "program": "dft", "known_error": "We have no test on such magnets, and in our tests on 44 magnetic insulators of 3d metals HSE06 missed the measured gap by 0.7 eV on average."}, "notes": ["Whether the gap is direct is judged in the zone of the magnetic cell, which is twice as large as the crystal's primitive cell and folds its bands.", "Excitations within a partly filled d shell can absorb light far below this gap.", "The remaining notes are on the crystal's structure and ground state.", "r²SCAN+rVV10 can choose the wrong magnetic order, or give one to a crystal that really has none."], "structure": {"cell": {"a": 3.693, "b": 9.228, "c": 10.59, "alpha": 79.65, "beta": 82.22, "gamma": 82.74}, "sites": [["Mn", "1a", 0, 0, 0], ["C", "2i", 0.0635, 0.5066, 0.6842], ["C", "2i", 0.0593, 0.3545, 0.1363], ["C", "2i", 0.0739, 0.4803, 0.1858], ["C", "2i", 0.0934, 0.7675, 0.7821], ["C", "2i", 0.2078, 0.6217, 0.6015], ["C", "2i", 0.2217, 0.7556, 0.6482], ["N", "2i", 0.1335, 0.8967, 0.8161], ["N", "2i", 0.3535, 0.8744, 0.5759], ["H", "2i", 0.0519, 0.4023, 0.652], ["H", "2i", 0.1672, 0.3452, 0.0377], ["H", "2i", 0.195, 0.5737, 0.1255], ["H", "2i", 0.3136, 0.6145, 0.502], ["Se", "2i", 0.3326, 0.0133, 0.6742], ["Cl", "2i", 0.4911, 0.1687, 0.8959]], "relaxed_in": "r²SCAN+rVV10", "starting_structure": "a measured one from the Crystallography Open Database"}, "values": {"band_gap_eV": 2.71, "gap_type": "direct", "least_direct_gap_eV": 2.71}, "ground_state": {"method": "r²SCAN+rVV10", "program": "dft", "energy_above_hull_meV_per_atom": 302, "band_gap_eV": 1.49, "magnetic_order": "antiferromagnetic"}, "run_times": {"this_property": ["HSE06 single point with band energies (58 atoms, 12 k-points, bands at 9 k-points, spin-polarised): 1.9 min on 32 vCPUs (AMD EPYC)."]}}